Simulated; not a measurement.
{"formula": "KPu(SO4)2", "space_group": "P-1", "property": "magnetic ground state among collinear orders", "method": {"name": "r²SCAN+U (U = 1 eV on Pu)", "program": "dft", "known_error": "Our tests don't give its error for the magnetic order of a compound of Np or Pu, and it can choose the wrong order, or give one to a crystal that really has none."}, "notes": ["The moments are spins alone, and a site's is that within a sphere whose radius is about 0.4 of its atom's shortest bond.", "The values with spin–orbit coupling rest on a further run, with no atom moved and the spins started along c. All the others leave it out. A small change in an actinide's spin doesn't show that the coupling matters little.", "The moments on plutonium are the spins alone, without the orbital moment, which opposes the spin and is usually as large or larger. The real moments on plutonium, and their order, may be quite different, or they may vanish. With five 5f electrons plutonium's real moment is about 1 μB at most, and with six it is zero, so a larger spin here doesn't mean a larger real moment."], "caution": "Some of these results are doubtful; see the notes after them.", "structure": {"cell": {"a": 5.408, "b": 6.964, "c": 8.429, "alpha": 86.37, "beta": 87.78, "gamma": 88.08}, "sites": [["K", "2i", 0.2446, 0.1519, 0.3168], ["Pu", "2i", 0.1866, 0.3151, 0.8006], ["S", "2i", 0.2605, 0.6708, 0.4279], ["S", "2i", 0.2796, 0.8029, 0.9517], ["O", "2i", 0.0349, 0.801, 0.4183], ["O", "2i", 0.1174, 0.6428, 0.916], ["O", "2i", 0.1691, 0.884, 0.0969], ["O", "2i", 0.2416, 0.5365, 0.2999], ["O", "2i", 0.2656, 0.5744, 0.5874], ["O", "2i", 0.2884, 0.9496, 0.8181], ["O", "2i", 0.4662, 0.2748, 0.0208], ["O", "2i", 0.484, 0.7874, 0.3973]], "relaxed_in": "r²SCAN+U (U = 1 eV on Pu)", "starting_structure": "a guess, made by putting other elements into another crystal's structure, and relaxing or resizing it with learned potentials"}, "values": {"magnetic_order": "ferromagnetic", "kind_of_order_is_decided_in_this_method": false, "net_moment_μB_per_formula_unit": 5.0, "magnetisation_T": 0.37, "site_moments_μB": {"Pu": 4.53}, "with_spin_orbit": {"sizes_of_spin_moments_μB": {"Pu": 4.37}, "net_spin_moment_μB_per_formula_unit": 4.85}, "without_it_on_the_same_k_points": {"sizes_of_spin_moments_μB": {"Pu": 4.53}, "net_spin_moment_μB_per_formula_unit": 5.0}, "list_of_orders": [{"order": "spins opposed in none of the Pu–Pu pairs at 4.72 Å, none at 5.41 Å, all at 5.73 Å and none at 5.93 Å", "energy_meV_per_magnetic_atom": 0.0}, {"order": "parallel spins", "energy_meV_per_magnetic_atom": 0}, {"order": "spins opposed in none of the Pu–Pu pairs at 4.72 Å, none at 5.41 Å, all at 5.73 Å and all at 5.93 Å", "energy_meV_per_magnetic_atom": 0.1}, {"order": "spins opposed in none of the Pu–Pu pairs at 4.72 Å, all at 5.41 Å, all at 5.73 Å and none at 5.93 Å", "energy_meV_per_magnetic_atom": 0.2}, {"order": "spins opposed in all of the Pu–Pu pairs at 4.72 Å, none at 5.41 Å, all at 5.73 Å and all at 5.93 Å", "energy_meV_per_magnetic_atom": 0.2}]}, "ground_state": {"method": "r²SCAN+U", "program": "dft", "energy_above_hull_meV_per_atom": 0}, "notes_on_the_results": {"notes": ["By their coarse meshes of k-points, the list's energies can be several meV off.", "The lowest orders that were compared lie within 1 meV per magnetic atom of each other, so in this method the crystal would order only below about 10 K, if at all, unless other pairs of spins couple more strongly.", "The magnetic order is undecided, since the lowest states are too close to rank with confidence. One of them has opposed spins and no net moment, and the values are for another.", "This is the lowest state found from 16 collinear starts. The list's distances and energies, per Pu, are from rougher runs with fewer k-points, on the structure relaxed from parallel spins. With the full k-points, and relaxed only where that promised a gain, the best other state lies 0.1 meV per Pu higher. In the rougher runs, an opposed order at +0.4 meV per Pu has a gap in r²SCAN+U that is 0.08 eV wider than parallel spins'. The list leaves out further states, from +0.2 up.", "The electrons with a U may settle in several states, and this is the lowest that a search found in this cell."]}}